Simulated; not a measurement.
{"formula": "La2ZnPdO6", "space_group": "P2_1/c", "property": "point defect", "of": {"defect": "Pm on La's site"}, "method": {"name": "HSE06 supercell at one k-point, with the atoms held where r²SCAN left them after a search in PBEsol, and corrected for its size, with the 4f electrons of Pm held in the core, as many as Pm³⁺ has", "program": "VASP 6.6.1, with our DFT code for the band gap and the permittivities, and pydefect 0.10.1 for the correction", "known_error": "This sort of defect wasn't checked systematically, but donors' levels deeper than 0.1 eV were 0.3 eV from measured ones on average, and anion vacancies' 0.5 eV; any level at which the 4f shell of Pm gains or loses an electron is missing, and so is any charge that needs one."}, "notes": ["Charges from +2 to −2 were calculated, in a supercell of 80 atoms whose images lie 11.2 Å apart. There, at one mean-value k-point, away from Γ, VASP relaxed 17 defect structures with PBEsol, and then, with r²SCAN, the best at each charge that the defect held. A relaxation stops, often at its first step in the second functional, once it is predicted to gain under 4 meV more in the first or 8 meV in the second, and that gain is counted. One that runs out of steps may have up to 50 meV left. The size correction (after Kumagai and Oba) uses a static permittivity of 22 to 23 by axis.", "The 4f electrons of Pm are held in the core, so any band edge, level or trapping that they would bring is left out.", "An electron that might trap itself beside it wasn't sought. Only the nearest neighbours are listed, so longer bonds may be left out.", "In such a compound of Pd, HSE06's gap may be too wide as well as too narrow, and the levels' depths err with it.", "The remaining notes are on the crystal's structure and ground state.", "The gap of an oxide of Zn, Cd, In or tetravalent Sn in r²SCAN is often half the real one."], "caution": "Some of these results are doubtful; see the notes after them.", "values": {"host_band_gap_eV": 2.94, "stable_charges": null, "transition_levels": [{"charges": "+1/0", "above_valence_band_eV": null, "below_conduction_band_eV": null}]}, "structure": {"cell": {"a": 5.583, "b": 5.652, "c": 9.673, "beta": 125.22}, "sites": [["La", "4e", 0.2594, 0.0451, 0.7496], ["Zn", "2a", 0, 0, 0], ["Pd", "2d", 0.5, 0, 0.5], ["O", "4e", 0.169, 0.0186, 0.253], ["O", "4e", 0.2573, 0.7064, 0.0448], ["O", "4e", 0.3409, 0.213, 0.0456]], "relaxed_in": "r²SCAN", "starting_structure": "a calculated one from the Alexandria database"}, "ground_state": {"method": "r²SCAN", "program": "our DFT code", "energy_above_hull_meV_per_atom": 0, "magnetic_order": "none"}, "notes_on_the_results": {"notes": ["VASP then ran HSE06 on three of the defect's structures and on the perfect cell, with the atoms held. Those are the states that were stable in r²SCAN or might become so, and the hybrid hasn't tested any other charge. The valence-band top is the perfect cell's highest level, moved by r²SCAN's step from its k-point to the true top, and the gap of 2.9 eV is HSE06's by our DFT code.", "The study in r²SCAN has these doubts. A hole traps itself beside it by 0.17 eV, and in the perfect crystal by perhaps 0.15 eV, so the defect hardly binds it, and the energy and levels at a charge of +1 aren't counted. The hybrid ran only on its structures, so a level beside a charge of +1 isn't settled here either.", "A carrier is widely spread in the hybrid. In so small a cell its exchange with itself and the size correction then make its level too deep, so that isn't settled.", "As the Fermi level rises through the gap, the defect's charge seems to go from +1 to 0. (+1/0) isn't settled, and came out 0.04 eV above the valence-band top and 2.90 eV below the conduction-band bottom. No negative state was found to be stable in the gap.", "Counting from the valence-band top, the study from r²SCAN's energies, in the same gap, has (+1/0) at 0.17 eV. That study's energy at a charge of +1 isn't plain r²SCAN's, whose self-interaction tends to spread a carrier. The trapped hole's energy is taken from its orbital, as calculated in the same structure without that carrier. Not all of that study's levels are settled.", "At a charge of 0, it has 8 O at 2.36 to 2.77 Å, where La had 8 O at 2.40 to 2.79 Å. At a charge of +1, with one unpaired electron and 38% of the atoms' spin on one Pd and one O, it has 8 O at 2.36 to 2.76 Å, where La had 8 O at 2.40 to 2.79 Å.", "At a charge of +2, HSE06 leaves a force of 0.9 eV/Å, net of any in the perfect cell, on an atom of a localised state that misses being stable by 0.37 eV, so that state might gain up to some tenths of an eV by relaxing. At a charge of +1 a carrier has a wide orbital, which in so small a cell gains up to 0.13 eV too much by exchange with itself, so it may be bound that much less."]}, "run_times": {"this_property": ["Our DFT code, r²SCAN single point (20 atoms, 36 k-points): 16 s on 4 vCPUs (Intel Xeon).", "Our DFT code, HSE06 single point (20 atoms, 32 k-points): 1.9 min on 16 vCPUs (Intel Xeon).", "Our DFT code, r²SCAN single point with band energies (20 atoms, 72 k-points, bands at 4 k-points): 24 s on 4 vCPUs (Intel Xeon).", "Our DFT code, r²SCAN DFPT Γ-point phonons, permittivity and Born charges with their ground state (20 atoms, 75 k-points, further k-points of its own for the field's response): 82 s on 16 vCPUs (Intel Xeon).", "pydefect, finite-size charge corrections, 26 runs: 1 to 3 s each on 4 vCPUs (AMD EPYC), summing to 51 s.", "Its runs, timed or not, include those on the perfect crystal, and the semilocal search for the defect's structures."]}}